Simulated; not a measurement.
{"formula": "Sr2Y2Sn2S", "space_group": "I4/mmm", "property": "plasma frequency and Fermi velocity", "method": {"name": "r²SCAN", "program": "The DFT code and BoltzTraP2 26.3.1", "known_error": "In our tests on 28 metals, its plasma frequencies missed the measured ones by 13% in the median and were mostly too high, most of all in the magnets Fe and FeSn, at 1.7 and 2.6 times the measured."}, "notes": ["BoltzTraP2 interpolated the bands from 244 irreducible k-points. The sums over the Fermi surface are at 300 K, without spin–orbit coupling. The plasma frequency is Drude's, unscreened. All electrons are taken to have one mean free path λ, which isn't calculated. Correlations that make electrons heavier are left out."], "structure": {"cell": {"a": 5.158, "c": 17.227}, "sites": [["Sr", "4e", 0, 0, 0.1766], ["Y", "4c", 0, 0.5, 0], ["Sn", "4e", 0, 0, 0.3769], ["S", "2a", 0, 0, 0]], "relaxed_in": "r²SCAN", "starting_structure": "a calculated one from the Alexandria database"}, "values": {"plasma_frequency_eV": 1.77, "rms_fermi_velocity_1e5_m_per_s": 4.63, "resistivity_times_mean_free_path_1e-16_ohm_m2": 77.8, "lowest_plasma_frequency_eV": 1.29, "highest_plasma_frequency_eV": 1.97, "resistivity_times_mean_free_path_along_best_axis_1e-16_ohm_m2": 65.6, "resistivity_times_mean_free_path_along_worst_axis_1e-16_ohm_m2": 124}, "ground_state": {"method": "r²SCAN", "program": "dft", "energy_above_hull_meV_per_atom": 87, "magnetic_order": "none"}, "notes_on_the_results": {"notes": ["The plasma frequency is 1.97 eV in the ab plane and 1.29 along c, with a root mean square of 1.77. On their own k-mesh, these sums have 0.18 states per eV and atom at the Fermi level.", "The resistivity times λ is 65.6 × 10⁻¹⁶ Ω m² in the ab plane and 124 along c, with a harmonic mean of 77.8."]}, "run_times": {"this_property": ["r²SCAN single point with band energies, 2 runs (7 atoms, 243 k-points): 13 s (bands at 100 k-points) and 15 s (bands at 46 k-points) on 4 vCPUs.", "r²SCAN single point with band energies, 3 runs (7 atoms, 243 k-points): from 9 s (bands at 244 k-points) to 12 s (bands at 320 k-points) on 16 vCPUs (AMD EPYC), summing to 31 s.", "BoltzTraP2, band interpolation and Boltzmann transport, 3 runs (7 atoms, 4 bands): from 2 s (46 irreducible k-points) to 3 s (244 irreducible k-points) on 4 vCPUs (AMD EPYC), summing to 8 s.", "Together these used 11 vCPU-minutes."]}}